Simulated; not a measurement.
{"series": "The resistivity of foreign atoms between the sites of MoSi2", "what_changes": "the foreign element", "about": "These values are gathered from the members' own records, and the series may have further members that aren't given here. A pair of members is compared in the methods that have both. The methods disagree on it if two put it in opposite orders, each by more than any stated margin, and it's otherwise too close to tell if one is within that margin. Signs are counted likewise. A percentage is null where the mean size is within the margin. Agreement between methods doesn't show that they're right.", "quantities": [{"quantity": "the added resistivity in the dilute limit, in µΩ·cm per at.%, as a mean over directions", "methods_and_checks": ["The cold residual resistivity of a lone relaxed defect, by plane-wave PAW DFT, with no spin–orbit coupling. This method passed its lab check on elemental metals. The main method differed from the measured residual resistivities of 67 solutes and vacancies, in 12 elemental metals, by 30% on average, where our limit for passing is 35%. The 6 vacancies were off by a factor of 1.6 on average (5 too high), and the 12 solutes in cobalt by a factor of 1.6 on average (11 too low). The worst was a magnetic solute, too low by a factor of 4.9 in r²SCAN, but within a quarter in three other functionals. The main method differed from 6 less certain values, among them Ru's only two, by a factor of 2.3 on average. We found no measurement for Rh, Ir or a compound."], "members": [{"member": "H", "note": "Defects add very much in this crystal, as they do in semimetals. The value is only the slope at vanishing concentration, with the pure, cold crystal's Fermi level. A whole at.% would shift and blur the bands, and may add far less, as it may at room temperature. The small cell's value is 76% higher, so the large one's may not have converged. In r²SCAN, PBEsol, RPBE and LAK the program warns that the defect's disturbance fills the supercell.", "r²SCAN": 12.7, "PBEsol": 8.97, "RPBE": 10.2, "LAK": 18.4}, {"member": "B", "note": "Defects add very much in this crystal, as they do in semimetals. The value is only the slope at vanishing concentration, with the pure, cold crystal's Fermi level. A whole at.% would shift and blur the bands, and may add far less, as it may at room temperature. The small cell's value is 55% higher, so the large one's may not have converged. Its r²SCAN energy of formation is about 0.4 eV lower than in the small cell, and so may not have converged. In r²SCAN, PBEsol, RPBE and LAK the program warns that the defect's disturbance fills the supercell.", "r²SCAN": 128.0, "PBEsol": 89.1, "RPBE": 102.0, "LAK": 191.0}, {"member": "N", "note": "Defects add very much in this crystal, as they do in semimetals. The value is only the slope at vanishing concentration, with the pure, cold crystal's Fermi level. A whole at.% would shift and blur the bands, and may add far less, as it may at room temperature.", "r²SCAN": 122.0, "PBEsol": 105.0, "RPBE": 109.0, "LAK": 144.0}, {"member": "O", "note": "Defects add very much in this crystal, as they do in semimetals. The value is only the slope at vanishing concentration, with the pure, cold crystal's Fermi level. A whole at.% would shift and blur the bands, and may add far less, as it may at room temperature.", "r²SCAN": 43.7, "PBEsol": 42.0, "RPBE": 42.1, "LAK": 45.1}, {"member": "F", "note": "Defects add very much in this crystal, as they do in semimetals. The value is only the slope at vanishing concentration, with the pure, cold crystal's Fermi level. A whole at.% would shift and blur the bands, and may add far less, as it may at room temperature. The small cell's value is 23% higher, so the large one's may not have converged. In r²SCAN, PBEsol, RPBE and LAK the program warns that the defect's disturbance fills the supercell.", "r²SCAN": 29.3, "PBEsol": 25.9, "RPBE": 27.5, "LAK": 34.5}, {"member": "P", "note": "Defects add very much in this crystal, as they do in semimetals. The value is only the slope at vanishing concentration, with the pure, cold crystal's Fermi level. A whole at.% would shift and blur the bands, and may add far less, as it may at room temperature. The small cell's value is 17% higher, so the large one's may not have converged. Its r²SCAN energy of formation is about 0.6 eV lower than in the small cell, and so may not have converged. In r²SCAN, PBEsol, RPBE and LAK the program warns that the defect's disturbance fills the supercell.", "r²SCAN": 336.0, "PBEsol": 236.0, "RPBE": 272.0, "LAK": 496.0}, {"member": "S begun between the sites, with a host atom displaced", "note": "Defects add very much in this crystal, as they do in semimetals. The value is only the slope at vanishing concentration, with the pure, cold crystal's Fermi level. A whole at.% would shift and blur the bands, and may add far less, as it may at room temperature. The small cell's value is 36% higher, so the large one's may not have converged. A host atom has moved 1.42 Å from its site, so the name says only how the defect began, and the method is less reliable for it. Its r²SCAN energy of formation is about 0.6 eV lower than in the small cell, and so may not have converged. In r²SCAN, PBEsol, RPBE and LAK the program warns that the defect's disturbance fills the supercell.", "r²SCAN": 249.0, "PBEsol": 178.0, "RPBE": 204.0, "LAK": 364.0}, {"member": "Cl", "note": "Defects add very much in this crystal, as they do in semimetals. The value is only the slope at vanishing concentration, with the pure, cold crystal's Fermi level. A whole at.% would shift and blur the bands, and may add far less, as it may at room temperature. Its r²SCAN energy of formation is about 0.3 eV lower than in the small cell, and so may not have converged. In r²SCAN, PBEsol, RPBE and LAK the program warns that the defect's disturbance fills the supercell.", "r²SCAN": 71.0, "PBEsol": 64.0, "RPBE": 65.6, "LAK": 79.6}], "agreement": {"margin": 0.1, "all methods": {"on_each_member's_sign": {"agree": 8, "disagree": 0}, "on_each_pair's_order": {"agree": 27, "disagree": 1}}, "PBEsol against r²SCAN": {"on_each_member's_sign": {"agree": 8, "disagree": 0}, "on_each_pair's_order": {"agree": 27, "disagree": 1}, "mean_difference": -30.3, "mean_absolute_difference_as_percent_of_the_mean_size": 24.5, "mean_absolute_difference_in_changes_between_members_as_percent_of_their_mean_size": 31.1}, "RPBE against r²SCAN": {"on_each_member's_sign": {"agree": 8, "disagree": 0}, "on_each_pair's_order": {"agree": 27, "disagree": 1}, "mean_difference": -19.9, "mean_absolute_difference_as_percent_of_the_mean_size": 16.1, "mean_absolute_difference_in_changes_between_members_as_percent_of_their_mean_size": 19.9}, "LAK against r²SCAN": {"on_each_member's_sign": {"agree": 8, "disagree": 0}, "on_each_pair's_order": {"agree": 28, "disagree": 0}, "mean_difference": 47.6, "mean_absolute_difference_as_percent_of_the_mean_size": 38.4, "mean_absolute_difference_in_changes_between_members_as_percent_of_their_mean_size": 50.3}}}]}